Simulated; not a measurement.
{"formula": "K3Na3FeCl8", "space_group": "C2/m", "property": "refractive index and optical absorption", "method": {"name": "r²SCAN+U+rVV10 by independent particles, moved to HSE06's gap, without excitons, local fields, phonons or spin–orbit coupling", "program": "dft", "known_error": "We have no test on magnets, and in our tests on 54 other crystals with direct gaps over 1.2 eV, it missed the refractive index measured below the gap by 3% on average."}, "notes": ["In a magnet one shift for all transitions is crude, and those within an ion's own shell, which colour many such crystals, are missing.", "The onsets share the error of HSE06's gap. In our tests on 44 magnetic insulators of 3d metals, HSE06 missed the measured gap, mostly an edge of absorption, by 0.7 eV on average, and was usually too wide.", "Coordinates of k are in the reciprocal axes of the conventional cell.", "The remaining notes are on the crystal's structure and ground state.", "In our tests on five chlorides and bromides, the gap in r²SCAN with a U was up to 1.5 eV too narrow.", "r²SCAN+U+rVV10 can choose the wrong magnetic order, or give one to a crystal that really has none.", "With a U, an order of the d orbitals can distort a crystal far more than it really does."], "caution": "The crystal's structure or ground state is in some doubt; see the notes after the results.", "structure": {"cell": {"a": 13.929, "b": 8.042, "c": 8.441, "beta": 123.28}, "sites": [["K", "2a", 0, 0, 0], ["K", "4e", 0.25, 0.25, 0], ["Na", "2d", 0, 0.5, 0.5], ["Na", "4f", 0.25, 0.25, 0.5], ["Fe", "2c", 0, 0, 0.5], ["Cl", "4i", 0.2196, 0, 0.7018], ["Cl", "4i", 0.2602, 0, 0.2806], ["Cl", "8j", 0.0087, 0.226, 0.3009]], "relaxed_in": "r²SCAN+U+rVV10 (U = 2.5 eV on Fe)", "starting_structure": "a calculated one from the Alexandria database"}, "values": {"refractive_index_at_long_wavelengths": 1.6, "electronic_permittivity": 2.55, "refractive_index_at_589_nm": 1.62, "birefringence_at_long_wavelengths": 0.008, "birefringence_at_589_nm": 0.009, "abbe_number": 44, "onset_of_direct_absorption_at_1_per_μm_eV": 5.4, "onset_above_band_gap_eV": 1.49, "onset_of_direct_absorption_at_10_per_μm_eV": 6.69, "direct_absorption_at_589_nm_per_μm": 0, "efficiency_of_an_ideal_solar_cell_0.5_μm_thick_by_direct_absorption_percent": 0.0}, "ground_state": {"method": "r²SCAN+U+rVV10", "program": "dft", "energy_above_hull_meV_per_atom": 38, "magnetic_order": "ferromagnetic", "kind_of_order_is_decided_in_this_method": false}, "notes_on_the_results": {"notes": ["Every transition is moved up by 0.67 eV, which makes the least direct gap 3.91 eV, as in HSE06. That is also its band gap.", "The transition across r²SCAN+U+rVV10's least direct gap, at the zone-boundary point k = (1, 0, 0), is forbidden or nearly so: its Kane energy 2|p|²/m is under 0.01 eV. No transition at that point up to 3.0 eV higher has a mean Kane energy of 1 eV.", "Direct absorption that is under 1 per μm, but can still matter in a thick piece, begins at the least direct gap of 3.91 eV.", "The polarisations' onsets lie close together: their spread, from where one reaches 1 per μm to where all do, is 0.05 eV.", "Up to 11 eV, the mean ε₂, smoothed by 0.1 eV, has peaks of 1.2 at 7.6 eV and 3.4 at 9.6 eV.", "The remaining notes are on the crystal's structure and ground state.", "The crystal's structure is within 0.1 Å of space group R-3m.", "The crystal's relaxation began in space group R-3m with 15 atoms in the primitive cell, and didn't keep that symmetry.", "The magnetic order is undecided, since the lowest states are too close to rank with confidence. The spins lie 8.0 Å or more apart and hardly couple, so they would be paramagnetic at all but the lowest temperatures.", "The gap depends on the order: in r²SCAN+U+rVV10 and on the same k-points, another state, with opposed spins and no net moment, has a gap that is 0.05 eV wider."]}, "run_times": {"this_property": ["HSE06 single point with band energies (15 atoms, 16 k-points, bands at 3 k-points, spin-polarised): 87 s on 16 vCPUs (Intel Xeon).", "r²SCAN+U+rVV10 single point with independent-particle optics (15 atoms, 128 k-points, 142 bands, k·p interpolation between the k-points, spin-polarised): 92 s on 16 vCPUs (Intel Xeon).", "r²SCAN+U+rVV10 single point with independent-particle optics (15 atoms, 128 k-points, 1 k-point for the optics, 37 empty bands, spin-polarised): 67 s on 16 vCPUs (Intel Xeon).", "Together these used 66 vCPU-minutes."]}}